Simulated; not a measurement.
{"formula": "Sr2NiIrO6", "space_group": "P1", "property": "infrared spectrum", "method": {"name": "r²SCAN+U (U = 2.4 eV on Ni), from the harmonic vibrations at Γ and the Born charges, with those charges from Berry phases, and with the electronic permittivity in PBEsol+U (U = 2.5 eV on Ir and 6.2 eV on Ni)", "program": "dft", "known_error": "In our tests of r²SCAN on 200 measured infrared and Raman lines of 41 crystals, half of the frequencies were within 1.6% and nine in ten within 7%, soft ones worst, but no intensity was compared with a measurement; none of those tests was on a magnet."}, "notes": ["By symmetry, the optical modes are 27A, seen in both Raman and infrared spectra.", "Only a few kinds of bond are examined in naming a mode's motion, so it may also stretch others.", "The lines are at their harmonic, transverse frequencies. Stability away from Γ wasn't calculated. Intensities are areas, averaged over directions and for a mole of the formula as it's written. A relative one has the largest as 100. Only the main shares of the kinetic energy are given.", "The values leave out spin–orbit coupling.", "The remaining notes are on the crystal's structure and ground state.", "The crystal's structure is within 0.1 Å of space group C2/m.", "With spin–orbit coupling a gap in r²SCAN+U is usually too narrow, so it needn't be nearer the real one than the gap without.", "The magnetic orders were compared without spin–orbit coupling, which is strong on Ir, and can change which is lowest.", "r²SCAN+U can choose the wrong magnetic order, or give one to a crystal that really has none."], "caution": "Some of these results are doubtful; see the notes after them.", "structure": {"cell": {"a": 5.537, "b": 5.543, "c": 5.554, "alpha": 60.86, "beta": 60.31, "gamma": 60.15}, "sites": [["Sr", "1a", 0, 0, 0], ["Sr", "1a", 0.4992, 0.506, 0.4954], ["Ni", "1a", 0.7492, 0.7511, 0.7495], ["Ir", "1a", 0.2497, 0.2521, 0.2484], ["O", "1a", 0.0096, 0.4417, 0.5451], ["O", "1a", 0.0411, 0.9766, 0.4595], ["O", "1a", 0.464, 0.5241, 0.0306], ["O", "1a", 0.4888, 0.0704, 0.9456], ["O", "1a", 0.5244, 0.9859, 0.4587], ["O", "1a", 0.9676, 0.5239, 0.0448]], "relaxed_in": "r²SCAN+U (U = 2.4 eV on Ni)", "starting_structure": "a calculated one from the Materials Project"}, "values": {"infrared_active_lines": 27, "strongest_line_cm-1": 612, "its_intensity_km_per_mol": 1785, "total_intensity_km_per_mol": 9654, "highest_polar_longitudinal_frequency_cm-1": 758, "lines": [{"frequency_cm-1": 69, "symmetry": "A", "relative_intensity": 0, "raman_active": true, "kinetic_energy": "O 96%"}, {"frequency_cm-1": 71, "symmetry": "A", "relative_intensity": 0, "raman_active": true, "kinetic_energy": "O 96%"}, {"frequency_cm-1": 131, "symmetry": "A", "relative_intensity": 12, "raman_active": true, "kinetic_energy": "Sr 68%, Ir 19%"}, {"frequency_cm-1": 135, "symmetry": "A", "relative_intensity": 5, "raman_active": true, "kinetic_energy": "Sr 79%"}, {"frequency_cm-1": 138, "symmetry": "A", "relative_intensity": 4, "raman_active": true, "kinetic_energy": "Sr 88%"}, {"frequency_cm-1": 143, "symmetry": "A", "relative_intensity": 2, "raman_active": true, "kinetic_energy": "Sr 89%"}, {"frequency_cm-1": 147, "symmetry": "A", "relative_intensity": 0, "raman_active": true, "kinetic_energy": "Sr 88%"}, {"frequency_cm-1": 156, "symmetry": "A", "relative_intensity": 6, "raman_active": true, "kinetic_energy": "Sr 65%, Ir 21%"}, {"frequency_cm-1": 197, "symmetry": "A", "relative_intensity": 0, "raman_active": true, "kinetic_energy": "O 86%"}, {"frequency_cm-1": 224, "symmetry": "A", "relative_intensity": 21, "raman_active": true, "kinetic_energy": "Ni 74%, O 22%"}, {"frequency_cm-1": 233, "symmetry": "A", "relative_intensity": 20, "raman_active": true, "kinetic_energy": "Ni 77%"}, {"frequency_cm-1": 241, "symmetry": "A", "relative_intensity": 17, "raman_active": true, "kinetic_energy": "Ni 80%"}, {"frequency_cm-1": 256, "symmetry": "A", "relative_intensity": 0, "raman_active": true, "kinetic_energy": "O 94%"}, {"frequency_cm-1": 286, "symmetry": "A", "relative_intensity": 0, "raman_active": true, "kinetic_energy": "O 90%"}, {"frequency_cm-1": 314, "symmetry": "A", "relative_intensity": 10, "raman_active": true, "kinetic_energy": "O 88%"}, {"frequency_cm-1": 319, "symmetry": "A", "relative_intensity": 42, "raman_active": true, "kinetic_energy": "O 70%, Ir 28%"}, {"frequency_cm-1": 338, "symmetry": "A", "relative_intensity": 51, "raman_active": true, "kinetic_energy": "O 73%, Ir 24%"}, {"frequency_cm-1": 362, "symmetry": "A", "relative_intensity": 51, "raman_active": true, "kinetic_energy": "O 83%"}, {"frequency_cm-1": 378, "symmetry": "A", "relative_intensity": 3, "raman_active": true, "kinetic_energy": "O 98%"}, {"frequency_cm-1": 389, "symmetry": "A", "relative_intensity": 0, "raman_active": true, "kinetic_energy": "O 100%"}, {"frequency_cm-1": 408, "symmetry": "A", "relative_intensity": 0, "raman_active": true, "kinetic_energy": "O 100%"}, {"frequency_cm-1": 588, "symmetry": "A", "relative_intensity": 4, "raman_active": true, "kinetic_energy": "O 100%", "motion": "stretches Ir–O and Ni–O"}, {"frequency_cm-1": 590, "symmetry": "A", "relative_intensity": 2, "raman_active": true, "kinetic_energy": "O 100%", "motion": "stretches Ir–O and Ni–O"}, {"frequency_cm-1": 612, "symmetry": "A", "relative_intensity": 100, "raman_active": true, "kinetic_energy": "O 93%", "motion": "stretches Ir–O and Ni–O"}, {"frequency_cm-1": 622, "symmetry": "A", "relative_intensity": 96, "raman_active": true, "kinetic_energy": "O 94%", "motion": "stretches Ir–O and Ni–O"}, {"frequency_cm-1": 629, "symmetry": "A", "relative_intensity": 90, "raman_active": true, "kinetic_energy": "O 94%", "motion": "stretches Ir–O and Ni–O"}, {"frequency_cm-1": 758, "symmetry": "A", "relative_intensity": 0, "raman_active": true, "kinetic_energy": "O 100%", "motion": "stretches Ir–O and Ni–O"}]}, "ground_state": {"method": "r²SCAN+U", "program": "dft", "energy_above_hull_meV_per_atom": 0, "magnetic_order": "antiferromagnetic"}, "notes_on_the_results": {"notes": ["HSE06 gave no electronic permittivity. The response to a field didn't converge with the k-points of our usual mesh, and no finer one was run. So PBEsol stood in for HSE06, with a U of 2.5 eV on Ir and 6.2 eV on Ni. In our tests PBEsol+U's value was 8 to 34% above HSE06's in seven magnets, and 81% in one with a narrow gap, so it doesn't compare well with another crystal's in HSE06.", "The second strongest line, at 622 cm⁻¹, is 96% as strong as the strongest, so a small error could make them change places.", "The Born charges, as means over directions and each element's atoms, are 2.55 for Sr, 2.96 for Ni, 6.64 for Ir and −2.45 for O. A line's dipole needn't follow from the mean Born charges, since their principal values run from −4.20 to −1.54 for O.", "The remaining notes are on the crystal's structure and ground state.", "The crystal's relaxation began in space group I4/m with 10 atoms in the primitive cell, and didn't keep that symmetry.", "The crystal has moments on Ir, which has no U, and in our tests on such compounds the gap in r²SCAN+U was typically a third of HSE06's."]}, "run_times": {"this_property": ["r²SCAN+U finite-difference Γ-point phonons with their ground state (20 atoms, 108 k-points, spin-polarised): 87 min on 16 vCPUs (AMD EPYC).", "r²SCAN+U single point with Berry-phase polarisation, 121 runs (20 atoms, 196 k-points, spin-polarised): 2.3 to 3.8 min each on 16 vCPUs (AMD EPYC), summing to 6.6 h.", "HSE06 single point (20 atoms, 32 k-points, spin-polarised): 4.0 min on 16 vCPUs (AMD EPYC).", "HSE06 DFPT permittivity and Born charges with their ground state (20 atoms, 32 k-points, spin-polarised): 36 min on 32 vCPUs (AMD EPYC).", "PBEsol+U single point (20 atoms, 32 k-points, spin-polarised): 46 s on 4 vCPUs (AMD EPYC).", "PBEsol+U single point (20 atoms, 168 k-points, spin-polarised): 61 s on 16 vCPUs (AMD EPYC).", "PBEsol+U single point with band energies, 2 runs (20 atoms, 168 k-points, spin-polarised): 1.8 min (bands at 53 k-points) and 2.5 min (bands at 284 k-points) on 16 vCPUs (AMD EPYC).", "PBEsol+U DFPT permittivity and Born charges with their ground state (20 atoms, 168 k-points, 384-point k-mesh for the field's response in a reduced basis, spin-polarised): 9.9 min on 32 vCPUs (AMD EPYC).", "Together these used 157 vCPU-hours."]}}